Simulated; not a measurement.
{"series": "Sharp joins with AlNi-terminated Ni5Al3(001)", "what_changes": "the other conductor, and with it the match of the lattices", "about": "These values are gathered from the members' own records, and the series may have further members that aren't given here. A pair of members is compared in the methods that have both. The methods disagree on it if two put it in opposite orders, each by more than any stated margin, and it's otherwise too close to tell if one is within that margin. Signs are counted likewise. A percentage is null where the mean size is within the margin. Agreement between methods doesn't show that they're right.", "quantities": [{"quantity": "the specific resistance at 300 K, in fΩ m²", "methods_and_checks": ["Landauer transmission at zero bias between perfect leads, by plane-wave DFT, with every method on one structure. The value is 1/G − (1/G₁ + 1/G₂)/2, where G₁ and G₂ are the ballistic conductances of the two leads alone. This method missed its lab check. On sharp joins of 27 pairs of elemental metals, the main method differed from the resistances measured in cold, mostly sputtered multilayers by a factor of 1.8 on average, with 16 too high, and several off by over threefold. A magnet counted by a quarter of the sum of its two spins' resistances. Without the 4 pairs that mix most in those samples the mean factor was 1.6. Where two pairs' measurements differ by over 75%, it ordered them rightly 83% of the time. Through a layer of h-BN it was many orders of magnitude under the one measurement, whose transferred sheet may not have been in clean contact. We found no usable measurement for a conducting liner, a residue or a compound's join."], "members": [{"member": "Cu(111)", "note": "14:3 cells of Cu:Ni5Al3, with their closest rows 0° apart and strains of up to 2.5%. Other forms, in r²SCAN: 1.14 (0.02 J/m² higher).", "r²SCAN": 1.48, "PBEsol": 1.47, "LAK": 1.54}, {"member": "Mo(110)", "note": "14:4 cells of Mo:Ni5Al3, with their closest rows 0° apart and strains of up to 2.4%.", "r²SCAN": 2.14, "PBEsol": 2.06, "LAK": 2.29}, {"member": "Ru(0001)", "note": "15:4 cells of Ru:Ni5Al3, with their closest rows 14° apart and strains of up to 2.7%. Other forms, in r²SCAN: 1.98 (0.00 J/m² higher).", "r²SCAN": 1.93, "PBEsol": 1.92, "LAK": 1.96}], "agreement": {"margin": 0.02, "all methods": {"on_each_member's_sign": {"agree": 3, "disagree": 0}, "on_each_pair's_order": {"agree": 3, "disagree": 0}}, "PBEsol against r²SCAN": {"on_each_member's_sign": {"agree": 3, "disagree": 0}, "on_each_pair's_order": {"agree": 3, "disagree": 0}, "mean_difference": -0.0333, "mean_absolute_difference_as_percent_of_the_mean_size": 1.8, "mean_absolute_difference_in_changes_between_members_as_percent_of_their_mean_size": 10.6}, "LAK against r²SCAN": {"on_each_member's_sign": {"agree": 3, "disagree": 0}, "on_each_pair's_order": {"agree": 3, "disagree": 0}, "mean_difference": 0.08, "mean_absolute_difference_as_percent_of_the_mean_size": 4.3, "mean_absolute_difference_in_changes_between_members_as_percent_of_their_mean_size": 18.2}}}, {"quantity": "the work of adhesion (the least, where several interfaces were parted), in J/m²", "methods_and_checks": ["Plane-wave DFT, at 0 K, with the other methods as single points. Works of adhesion missed our lab check, on 12 similar pairs, nearly all with Cu. Clean cells at 0 K differed from the measurements, most of which were made hot, by 99% of their size on average (10 too high)."], "members": [{"member": "Cu(111)", "note": "14:3 cells of Cu:Ni5Al3, with their closest rows 0° apart and strains of up to 2.5%.", "r²SCAN": 3.0, "PBEsol": 3.11, "RPBE": 2.31}, {"member": "Mo(110)", "note": "14:4 cells of Mo:Ni5Al3, with their closest rows 0° apart and strains of up to 2.4%.", "r²SCAN": 4.23, "PBEsol": 4.38, "RPBE": 3.56}, {"member": "Ru(0001)", "note": "15:4 cells of Ru:Ni5Al3, with their closest rows 14° apart and strains of up to 2.7%.", "r²SCAN": 4.09, "PBEsol": 4.29, "RPBE": 3.4}], "agreement": {"margin": 0.05, "all methods": {"on_each_member's_sign": {"agree": 3, "disagree": 0}, "on_each_pair's_order": {"agree": 3, "disagree": 0}}, "PBEsol against r²SCAN": {"on_each_member's_sign": {"agree": 3, "disagree": 0}, "on_each_pair's_order": {"agree": 3, "disagree": 0}, "mean_difference": 0.153, "mean_absolute_difference_as_percent_of_the_mean_size": 4.1, "mean_absolute_difference_in_changes_between_members_as_percent_of_their_mean_size": 7.3}, "RPBE against r²SCAN": {"on_each_member's_sign": {"agree": 3, "disagree": 0}, "on_each_pair's_order": {"agree": 3, "disagree": 0}, "mean_difference": -0.683, "mean_absolute_difference_as_percent_of_the_mean_size": 18.1, "mean_absolute_difference_in_changes_between_members_as_percent_of_their_mean_size": 1.6}}}]}